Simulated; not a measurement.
{"formula": "VRe2O9", "space_group": "Cmc2_1", "property": "altermagnetism and spin splitting", "method": {"name": "r²SCAN+U+rVV10 (U = 1 eV on V)", "program": "dft", "known_error": "Its classing of a given order agreed with a second analysis for all 137 antiferromagnets in our tests, so it is as sure as the calculated order and structure."}, "notes": ["In the calculated order, spins are parallel out to 5.49 Å, and opposed in all of the V–V pairs at 5.68 Å and in half at 6.50 Å. The real crystal's pattern can be another.", "The values leave out spin–orbit coupling.", "The remaining notes are on the crystal's structure and ground state.", "r²SCAN+U+rVV10 can choose the wrong magnetic order, or give one to a crystal that really has none.", "A U can give moments to a compound with one d electron that really has none, as it does the metal SrVO₃, and VO₂, whose ions really pair."], "structure": {"cell": {"a": 5.675, "b": 14.418, "c": 8.733}, "sites": [["V", "4a", 0, 0.1153, 0], ["Re", "4a", 0, 0.2265, 0.4144], ["Re", "4a", 0, 0.4728, 0.0937], ["O", "4a", 0, 0.0623, 0.8434], ["O", "4a", 0, 0.1312, 0.5286], ["O", "4a", 0, 0.1901, 0.2268], ["O", "4a", 0, 0.3939, 0.2402], ["O", "4a", 0, 0.4158, 0.9227], ["O", "8b", 0.2491, 0.4563, 0.6063], ["O", "8b", 0.2446, 0.2119, 0.9583]], "relaxed_in": "r²SCAN+U+rVV10 (U = 1 eV on V)", "starting_structure": "a measured one from the Crystallography Open Database"}, "values": {"is_altermagnet": false, "largest_spin_moment_within_a_sphere_μB": 0.67, "best_other_order_less_best_altermagnet_meV_per_magnetic_atom": -6.3}, "ground_state": {"method": "r²SCAN+U+rVV10", "program": "dft", "energy_above_hull_meV_per_atom": 0, "magnetic_order": "antiferromagnetic"}, "notes_on_the_results": {"notes": ["It isn't an altermagnet, since a translation takes one spin's atoms to the other's, which makes the two spins' bands the same at every k-point. Of the orders that were searched, the best altermagnet lies 6.3 meV per V higher. That compares the best order of each sort on the structure and k-points of the search's rougher runs, and so leaves out what each gains by relaxing."]}}